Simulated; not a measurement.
{"formula": "Sr2CuWO6", "space_group": "I4/m", "property": "surface energy and band edges", "of": {"face": "(0 0 1)", "termination": "half a plane of Sr, with O at 0.21 Å beneath it as cut"}, "method": {"name": "r²SCAN on a slab", "program": "dft", "known_error": "Magnets with a gap are untested, and on ten faces of other crystals ionisation energies were on average 0.8 eV too low in r²SCAN and 0.4 eV off in HSE06, and up to 1.7 and 1.1 too low."}, "notes": ["The slab was started in the crystal's magnetic order, and no other was tried at the face.", "The moments are sizes, for each element's outermost atoms, however deep those lie. Each is within a sphere whose radius is about 0.4 of its atom's shortest bond, so a change in that bond at the face changes the value by that alone.", "The cut leaves half of one plane on each side, and a face that ends in a whole plane can have very different values.", "The cut breaks 41.3 Sr–O (2.64 to 3.11 Å) and 6.9 Cu–O (2.35 Å) bonds per nm², for the two new faces together.", "The slab's atoms weren't shaken in DFT, so any distortion that orders the orbitals at the face may have been missed. In our tests with a U on six faces whose ions have a choice of orbitals, shaking lowered two surface energies, by 12 and 23%.", "The slab is bare and stoichiometric. A learned potential (PET-OMat) chose its cut and starting positions, from which r²SCAN relaxed it, with its middle held. A reconstruction may have been missed.", "The values leave out spin–orbit coupling.", "The remaining notes are on the crystal's structure and ground state.", "r²SCAN can choose the wrong magnetic order, or give one to a crystal that really has none."], "caution": "Some of these results are doubtful; see the notes after them.", "values": {"surface_energy_J_per_m2": 1.18, "ionisation_energy_eV": 3.06, "electron_affinity_eV": 1.88, "gap_at_face_eV": 1.18, "tensile_surface_stress_averaged_over_directions_N_per_m": -0.8, "outer_atoms_move_out_from_slab_middle_A": {"Sr": -0.48}, "moment_within_spheres_of_topmost_atoms_μB": {"Cu": 0.67}, "their_moment_within_spheres_in_the_crystal_μB": {"Cu": 0.68}}, "structure": {"cell": {"a": 5.391, "c": 8.543}, "sites": [["Sr", "4d", 0, 0.5, 0.25], ["Cu", "2a", 0, 0, 0], ["W", "2b", 0, 0, 0.5], ["O", "4e", 0, 0, 0.2753], ["O", "8h", 0.2062, 0.3, 0]], "relaxed_in": "r²SCAN", "starting_structure": "a measured one from the Crystallography Open Database", "slab": {"atoms": 100, "thickness_A": 21.4, "surface_cell": {"a": 5.39, "b": 10.78, "gamma": 90.0}}}, "ground_state": {"method": "r²SCAN", "program": "dft", "energy_above_hull_meV_per_atom": 24, "magnetic_order": "antiferromagnetic"}, "notes_on_the_results": {"notes": ["A calculation of the band edges in HSE06 failed.", "The surface stress isn't converged with thickness: a thinner slab gives -1.0 N/m.", "Another cut of this face gives 1.21 J/m², as the mean of its two sides.", "The remaining notes are on the crystal's structure and ground state.", "Learned potentials relaxed some other structures of this formula and put them higher, and DFT didn't calculate them, so one may still be lower.", "Without a U, the gap in r²SCAN of a compound with moments on an open d shell can be several times too narrow."]}, "run_times": {"this_property": ["The learned potential PET-OMat, first guess at the structure, which DFT may not use (20 atoms): 13 s on 4 vCPUs (AMD EPYC).", "The learned potential PET-OMat, screening and relaxations of candidate slabs, 4 runs: from 2.1 min (at most 200 atoms, 1 face) to 5.5 min (at most 96 atoms, 11 faces) on 16 vCPUs (AMD EPYC), summing to 14 min.", "r²SCAN relaxation in a fixed cell, 8 runs (spin-polarised, cell with vacuum): from 87 s (60 atoms, 6 k-points, 11 steps) to 11 min (100 atoms, 15 k-points, 6 steps) on 16 vCPUs (AMD EPYC), summing to 33 min.", "r²SCAN single point, 17 runs (spin-polarised): from 15 s (20 atoms, 48 k-points) to 6.0 min (100 atoms, 18 k-points, cell with vacuum) on 16 vCPUs (AMD EPYC), summing to 31 min.", "r²SCAN single point with band energies, 5 runs (spin-polarised): from 12 s (20 atoms, 32 k-points, bands at 1 k-point) to 8.8 min (100 atoms, 18 k-points, bands at 22 k-points, cell with vacuum) on 16 vCPUs (AMD EPYC), summing to 24 min.", "HSE06 single point with band energies (20 atoms, 32 k-points, bands at 6 k-points, spin-polarised): 81 s on 16 vCPUs (AMD EPYC).", "HSE06 single point, 2 runs (80 atoms, spin-polarised, cell with vacuum): 2.0 h (6 k-points) and 2.4 h (4 k-points) on 32 vCPUs (AMD EPYC).", "HSE06 single point (60 atoms, 6 k-points, spin-polarised, cell with vacuum): 94 min on 16 vCPUs (AMD EPYC).", "HSE06 single point, unfinished (60 atoms, 6 k-points, spin-polarised, cell with vacuum): 5.0 h on 16 vCPUs (AMD EPYC).", "Together these used 274 vCPU-hours.", "These runs were for 4 cuts of its faces together."]}}